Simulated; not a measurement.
{"series": "adsorption of a growth species, as the crystal changes (reaction: InCH₃(g) → InCH₃*; face: (110); cover: none)", "what_changes": "the crystal", "about": "These values are gathered from the members' own records, and the series may have further members that aren't given here. A pair of members is compared in the methods that have both. The methods disagree on it if two put it in opposite orders, each by more than any stated margin, and it's otherwise too close to tell if one is within that margin. Signs are counted likewise. A percentage is null where the mean size is within the margin. Agreement between methods doesn't show that they're right.", "quantities": [{"quantity": "the adsorption energy, in eV", "methods_and_checks": ["Plane-wave PAW DFT on slabs in VASP 6.6.1, with no zero-point terms. A learned potential proposed the structures, r²SCAN+rVV10 converged them, and any other method is a single point on those. This sort of step hasn't been checked against measurements. Where 17 of our saddles' energies from the gas were set against experiments, mostly for small molecules on silicon and metals, r²SCAN+rVV10 was off by 0.38 eV on average (70% of their mean size), and too low in 16. On the same structures the error was 0.30 eV (55%) in rev-vdW-DF2, 0.28 eV (51%) in RPBE. These checks, and any counts of repeated searches, are from calculations in our DFT code, another code. On our DFT code's structures for 81 cases, VASP's barriers and energies differed from that code's by a mean 0.016 eV in r²SCAN+rVV10 (1.4% of their mean size), by 0.009 eV or less in HSE06-D3(BJ) and RPBE (under 1%), and by 0.031 eV in rev-vdW-DF2 (3%). In the 38 quickest of 64 cases that were repeated whole, r²SCAN+rVV10's values differed by a median 0.013 eV (1%). But three of those searches ended with another path or site, and had values up to fourfold, or 1.5 eV, apart. RPBE has no dispersion term, so can put a state that dispersion binds, as it does a large adsorbed molecule, far too high. The methods' agreement is therefore also counted without it."], "members": [{"member": "AlAs", "r²SCAN+rVV10": -1.97, "HSE06-D3(BJ)": -2.05, "rev-vdW-DF2": -1.7, "RPBE": -1.15}, {"member": "GaP", "r²SCAN+rVV10": -2.08, "HSE06-D3(BJ)": -2.15, "rev-vdW-DF2": -1.81, "RPBE": -1.21}], "agreement": {"margin": 0.03, "all methods but RPBE": {"on_each_member's_sign": {"agree": 2, "disagree": 0}, "on_each_pair's_order": {"agree": 1, "disagree": 0}}, "all methods": {"on_each_member's_sign": {"agree": 2, "disagree": 0}, "on_each_pair's_order": {"agree": 1, "disagree": 0}}, "HSE06-D3(BJ) against r²SCAN+rVV10": {"on_each_member's_sign": {"agree": 2, "disagree": 0}, "on_each_pair's_order": {"agree": 1, "disagree": 0}, "mean_difference": -0.075, "mean_absolute_difference_as_percent_of_the_mean_size": 3.7, "mean_absolute_difference_in_changes_between_members_as_percent_of_their_mean_size": 9.1}, "rev-vdW-DF2 against r²SCAN+rVV10": {"on_each_member's_sign": {"agree": 2, "disagree": 0}, "on_each_pair's_order": {"agree": 1, "disagree": 0}, "mean_difference": 0.27, "mean_absolute_difference_as_percent_of_the_mean_size": 13.3, "mean_absolute_difference_in_changes_between_members_as_percent_of_their_mean_size": 0.0}, "RPBE against r²SCAN+rVV10": {"on_each_member's_sign": {"agree": 2, "disagree": 0}, "on_each_pair's_order": {"agree": 1, "disagree": 0}, "mean_difference": 0.845, "mean_absolute_difference_as_percent_of_the_mean_size": 41.7, "mean_absolute_difference_in_changes_between_members_as_percent_of_their_mean_size": 45.5}}}]}